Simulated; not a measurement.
{"formula": "TlFeTeO6", "space_group": "P-31c", "property": "effective masses", "method": {"name": "r²SCAN+U without spin–orbit coupling or phonons, as the bare bands' conductivity masses, averaged over each edge's carriers at 300 K", "program": "The DFT code and BoltzTraP2 26.3.1"}, "notes": ["A carrier's mass is the harmonic mean over directions.", "The distance to the next band is the least at one k-point, among the states within 0.1 eV of the edge.", "The masses are averaged over magnetic domains.", "The moments are held in their order, which a real crystal may have lost at 300 K. Another order, even of nearly the same energy, can halve or double a heavy mass.", "These masses can depend strongly on the U, and with the same U two codes differed by a quarter in one of our tests. Real carriers in such a crystal may hop as small polarons, which are left out.", "The remaining notes are on the crystal's structure and ground state.", "In our tests on oxides, the gap in r²SCAN with a U missed measured ones by 0.5 eV on average, and was about as often too wide as too narrow.", "r²SCAN+U can choose the wrong magnetic order, or give one to a crystal that really has none."], "caution": "Some of these results are doubtful; see the notes after them.", "structure": {"cell": {"a": 5.201, "c": 9.397}, "sites": [["Tl", "2b", 0, 0, 0], ["Fe", "2c", "1/3", "2/3", 0.25], ["Te", "2d", "2/3", "1/3", 0.25], ["O", "12i", 0.0125, 0.3694, 0.6371]], "relaxed_in": "r²SCAN+U (U = 2.5 eV on Fe)", "starting_structure": "a guess, made by putting other elements into another crystal's structure, and relaxing or resizing it with learned potentials"}, "values": {"electron_mass_mₑ": 0.26, "electron_masses_by_direction_mₑ": {"in the ab plane": 0.27, "along c": 0.24}, "electron_density_of_states_mass_mₑ": 0.25, "effective_density_of_conduction_states_at_300_K_per_cm3": 3.2e+18, "distance_to_the_next_conduction_band_of_its_spin_eV": 1.59, "hole_mass_mₑ": 6.9, "hole_masses_by_direction_mₑ": {"in the ab plane": 5.7, "along c": 12}, "hole_density_of_states_mass_mₑ": 12, "effective_density_of_valence_states_at_300_K_per_cm3": 1.1e+21, "distance_to_the_next_valence_band_of_its_spin_eV": 0.0}, "ground_state": {"method": "r²SCAN+U", "program": "dft", "energy_above_hull_meV_per_atom": 13, "magnetic_order": "antiferromagnetic"}, "notes_on_the_results": {"notes": ["The gap of these bands, 0.95 eV, is well under HSE06's, 1.91, but HSE06 can overstate the gaps of such compounds, so either may be the nearer.", "The magnetic cell is twice as large as the crystal's primitive cell. That folds the bands, so the next band can be the same one, brought from another wavevector."], "on_the_method": {"known_error": "We have no test on magnets or on bands as narrow as its holes', whose masses depend strongly on the functional and the U, and whose real carriers often hop as small polarons."}}, "run_times": {"this_property": ["r²SCAN+U single point with band energies, 7 runs (36 atoms, 96 k-points, spin-polarised): from 18 s (bands at 1 k-point) to 8.9 min (bands at 320 k-points) on 16 vCPUs, summing to 21 min.", "BoltzTraP2, band interpolation and Boltzmann transport (36 atoms, 12 bands, 621 irreducible k-points): 28 s on 4 vCPUs (AMD EPYC).", "Together these used 5.5 vCPU-hours."]}}